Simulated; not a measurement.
{"property": "XPS core-level shifts at a defect", "host": "zircon, ZrSiO₄", "formula": "ZrSiO4", "space_group": "I4_1/amd", "defect": "P on a site of Si next to an interstitial H", "symbol": "P_Si–H_i(-2)", "charge": -2, "series": ["Core-level shifts of P in zircon, ZrSiO₄", "Core-level shifts of the host's atoms around a guest on a site of Si next to an interstitial H in zircon, ZrSiO₄"], "method": "Every value is calculated by DFT, and not measured, in the plane-wave PAW program VASP 6.6.1. The cell has 180 sites, on a lattice from r²SCAN in our DFT code, with one mean-value k-point, a cutoff of 410 eV and the PAW files H, O, P_GW, Si_GW and Zr_sv. The start is the lowest state of this charge in an earlier search of many sites, shapes and spins, in r²SCAN and HSE06. Its relaxation is in the meta-GGA r²SCAN, as a closed shell. That state's bonds, charges and core levels are used to choose at most three atoms, within 5.5 Å of the defect. On that structure, r²SCAN, the screened hybrid HSE06 and the GGA PBEsol give each one's binding energy as the difference of two total energies (ΔSCF), without and with a whole core hole. Its electron leaves the cell, the valence electrons relax, and the atoms and the other core electrons are held. The hole has no spin, and there is no spin–orbit coupling. Such an energy holds a constant of the PAW file, so only its shift is given, from a reference in the same supercell. Our own code aligns each cell with the perfect one by its far atoms' core levels, and takes out the potential of a charged defect's images, as Kumagai and Oba's point charges (Phys. Rev. B 89, 195205) in the crystal's calculated static permittivity. Bader charges are from critic2, with the smooth valence density summed in the whole density's basins, so they can differ from all-electron ones. The warm-ups start from neutral atoms' density, which in a charged cell draws a harmless warning from VASP's mixer (BRMIX).", "definitions": "A positive shift is to a higher binding energy. It's that between two peaks of one sample, with one Fermi level, in the limit of few defects. A defect that moves the Fermi level also moves all the peaks together, which isn't counted. A charged defect's own potential is counted, with no screening by free carriers or by a nearby defect of the other sign. The initial-state part is from the Kohn–Sham core level in the ground state, and the screening part is the rest, which is negative where the electrons screen the hole better than at the reference. The final state is the one that an SCF with a closed shell reached, and there are no satellites, widths or intensities. Few atoms lie beside a dilute defect, so a shift doesn't show that its peak could be seen. A small v is a vacancy.", "lab_check": "This method missed its lab check, whose mark was a mean miss of 25%. On 36 shifts of a host's atom with one or two known bonds changed, r²SCAN's mean miss was 0.63 eV, or 56% of the measured shifts' mean size (59% in HSE06 and 52% in PBEsol). Of the 34 that were measured at 0.3 eV or more, it gave 33 the right sign and 1 almost no shift, but it gave the smaller shift of Si–H in silicon the wrong sign. All are lines of O, C, Si, Ge or As, so no metal's line was checked, and none was measured at a lone defect in a bulk crystal. They are of the same bond at a surface, at an interface or in a film, where its strain, screening and charge differ. Our shift was too large in 13 of the 14 where our defect was charged (mostly O–H), and too small in 15 of the 22 where it was neutral. On 6 shifts between two forms of a guest, mostly in heavily doped or implanted samples, r²SCAN's mean miss was 2.55 eV (89%), with every sign right. Most of that miss is from two shifts in SiO₂ between forms of opposite charge, which it made about 2.5 times too large.", "known_error": "In our tests in r²SCAN, a cell about twice as large moved 35 shifts at 16 charged defects by a mean 0.02 eV (1.5% of their mean size) and at most 0.08, and 12 shifts at 6 neutral ones by a mean 0.04 eV (6%) and at most 0.15, at a deep defect in silicon. A cutoff of 600 eV with harder PAW files for the light elements moved 20 shifts by a mean 0.01 eV (0.7%). Like atoms' core levels in the perfect cells differ by up to 0.04 eV, and mostly by under 0.01, so a shift of under 0.1 eV means little. Searching 61 defects again, with three times the random moves, found a lower state at 7 of their 183 stable charges (4%).", "notes": ["H has no core level.", "In our tests on a few gas molecules, the frozen core of this PAW file for P made P 2p shifts about 8% larger than all-electron ΔSCF's in PySCF."], "lines": [{"line": "P 2p", "atom": "P1", "which": "the defect's own P", "neighbours_in_r²SCAN": "1 H at 1.38 Å, 3 O at 1.66 to 1.81 Å and 1 Si at 2.48 Å", "Bader_charge_in_r²SCAN_e": 2.12, "against": "the line of P_Si(+1) in the same crystal", "shift_eV": {"r²SCAN": -4.21, "HSE06": -4.26, "PBEsol": -3.92}, "agreement_between_methods": "The three methods agree on the sign. They span 0.34 eV, or 8% of their mean size.", "parts_in_r²SCAN_eV": {"initial_state": -3.53, "screening": -0.68}, "alignment_and_images_included_in_r²SCAN_eV": -0.73, "reference_sites_in_r²SCAN": [{"neighbours": "4 O at 1.54 Å", "Bader_charge_e": 3.75}]}, {"line": "O 1s", "atom": "O5", "which": "the O whose bonds the defect changes most, or one of several such, which is on or near a site of its own, 1.8 Å from the nearest part of the defect", "neighbours_in_r²SCAN": "1 P at 1.81 Å and 2 Zr at 2.05 Å", "Bader_charge_in_r²SCAN_e": -1.32, "against": "the line of O in the perfect crystal", "shift_eV": {"r²SCAN": -1.65, "HSE06": -1.72, "PBEsol": -1.56}, "agreement_between_methods": "The three methods agree on the sign. They span 0.16 eV, or 10% of their mean size.", "parts_in_r²SCAN_eV": {"initial_state": -1.13, "screening": -0.52}, "alignment_and_images_included_in_r²SCAN_eV": -0.47, "reference_sites_in_r²SCAN": [{"neighbours": "1 Si at 1.62 Å and 2 Zr at 2.13 to 2.28 Å", "Bader_charge_e": -1.48}]}, {"line": "O 1s", "atom": "O6", "which": "of the O at and around the defect, the one with the largest initial-state shift, which is on or near a site of its own, 2.1 Å from the nearest part of the defect", "neighbours_in_r²SCAN": "2 Zr at 1.93 to 2.04 Å", "Bader_charge_in_r²SCAN_e": -1.19, "against": "the line of O in the perfect crystal", "shift_eV": {"r²SCAN": -2.66, "HSE06": -2.74, "PBEsol": -2.52}, "agreement_between_methods": "The three methods agree on the sign. They span 0.22 eV, or 8% of their mean size.", "parts_in_r²SCAN_eV": {"initial_state": -1.97, "screening": -0.69}, "alignment_and_images_included_in_r²SCAN_eV": -0.46, "reference_sites_in_r²SCAN": [{"neighbours": "1 Si at 1.62 Å and 2 Zr at 2.13 to 2.28 Å", "Bader_charge_e": -1.48}]}], "structure_in_r²SCAN": {"shape": "One P lies 0.94 Å from a 4-fold site of Si, with 1 H at 1.38 Å, 3 O at 1.66 to 1.81 Å and 1 Si at 2.48 Å. One H lies between the sites, with 1 P at 1.38 Å, 5 O at 2.00 to 2.40 Å and 1 Si at 2.37 Å. Those two atoms are 1.38 Å apart.", "largest_force_eV_per_Å": 0.04, "triplet_above_the_closed_shell_at_this_structure_and_k_point_eV": 3.26, "nearest_and_most_shifted_atoms": {"columns": "atom, x, y and z (Å from the defect's middle), Bader charge (e), and initial-state shift (eV; O 1s, P 2p, Si 2p and Zr 3d) from its own site in the perfect crystal, or for one of the defect's own atoms from its reference", "rows": ["P1 0.470 0.305 0.405 +2.12 -3.53", "H2 -0.469 -0.305 -0.404 -0.54 –", "O3 1.735 -0.451 1.167 -1.43 -0.54", "O4 1.163 0.763 -1.072 -1.40 -1.06", "O5 -0.598 -0.559 1.578 -1.32 -1.13", "O6 0.755 -1.857 -1.134 -1.19 -1.97", "O7 -1.443 -0.537 -2.425 -1.49 -0.58", "Si8 -2.640 -0.563 -1.327 +3.18 -0.44", "O9 -2.666 0.653 -0.244 -1.49 -0.49", "Si10 0.589 2.509 1.546 +3.11 -0.45", "O11 -2.634 -1.784 -0.252 -1.49 -0.46", "Zr12 0.706 -0.636 -2.763 +2.73 -0.96", "O13 0.656 1.505 2.869 -1.46 -0.67", "O14 -0.640 2.951 0.528 -1.47 -0.83", "O15 1.879 2.824 0.553 -1.47 -0.72", "Zr16 0.602 -0.599 3.236 +2.71 -1.02", "Zr17 0.643 -3.763 -1.399 +2.68 -1.21", "O18 0.613 3.849 2.663 -1.44 -0.93"]}, "references": {"P_Si(+1)": "One P lies on a 4-fold site of Si, with 4 O at 1.54 Å."}, "primitive_cell_Å": ["3.3114 3.3114 2.9940", "-3.3114 -3.3114 2.9940", "3.3114 -3.3114 -2.9940"], "supercell_matrix": [[-3, -2, -2], [2, 0, -1], [0, -1, 2]], "nearest_image_Å": 13.8}, "run_times": ["r²SCAN relaxation in VASP, with core levels and a triplet's single point, 2 runs (180 to 181 atoms): 1,321 to 2,845 s each on 16 vCPUs (AMD EPYC, Intel Xeon).", "r²SCAN relaxation of the perfect cell in VASP, with core levels (180 atoms): 726 s on 16 vCPUs (AMD EPYC).", "r²SCAN single point in VASP, and its Bader charges in critic2, 3 runs (180 to 181 atoms): 317 to 803 s each on 16 vCPUs (AMD EPYC, Intel Xeon).", "r²SCAN single points without a core hole and with each, in VASP, from a semilocal warm-up, 3 runs (180 to 181 atoms): 641 to 1,442 s each on 16 vCPUs (AMD EPYC).", "HSE06 single point without a core hole, in VASP, from a semilocal warm-up, 3 runs (180 to 181 atoms): 1,585 to 2,492 s each on 16 vCPUs (AMD EPYC).", "HSE06 single point with a core hole, in VASP, from a semilocal warm-up, 5 runs (180 to 181 atoms): 1,483 to 2,262 s each on 16 vCPUs (AMD EPYC, Intel Xeon).", "PBEsol single points without a core hole and with each, in VASP, from a semilocal warm-up, 3 runs (180 to 181 atoms): 291 to 673 s each on 16 vCPUs (AMD EPYC, Intel Xeon).", "PBEsol single point without a core hole, in VASP, from a semilocal warm-up (180 atoms): 254 s on 16 vCPUs (AMD EPYC)."]}